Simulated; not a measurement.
{"formula": "MnV2Te6", "space_group": "C2/m", "property": "band gap", "method": {"name": "HSE06, without phonons or spin–orbit coupling", "program": "dft", "known_error": "In our tests HSE06 left no gap in two magnets that are measured to have one of about 1 eV or more."}, "notes": ["The calculation keeps the crystal's symmetry, so it could miss a gap that needs orbitals or charges to order, or atoms to pair.", "The remaining notes are on the crystal's structure and ground state.", "r²SCAN+rVV10 can give a metal moments that are too large, or that the real one lacks, and can choose the wrong order."], "caution": "The crystal's structure or ground state is in some doubt; see the notes after the results.", "values": {"band_gap_eV": 0.0}, "structure": {"cell": {"a": 14.327, "b": 3.721, "c": 9.123, "beta": 104.57}, "sites": [["Mn", "2a", 0, 0, 0], ["V", "4i", 0.3194, 0, 0.6425], ["Te", "4i", 0.0363, 0, 0.3053], ["Te", "4i", 0.317, 0, 0.3495], ["Te", "4i", 0.3614, 0, 0.9569]], "relaxed_in": "r²SCAN+rVV10", "starting_structure": "a calculated one from the Open Quantum Materials Database"}, "ground_state": {"method": "r²SCAN+rVV10", "program": "dft", "energy_above_hull_meV_per_atom": 53, "band_gap_eV": 0.0, "band_gap_with_spin_orbit_eV": 0.0, "magnetic_order": "antiferromagnetic", "kind_of_order_is_decided_in_this_method": false}, "notes_on_the_results": {"notes": ["The remaining notes are on the crystal's structure and ground state.", "The crystal's relaxation moved far from the starting structure.", "The magnetic order is undecided, since the lowest states are too close to rank with confidence."]}, "run_times": {"this_property": ["HSE06 single point with band energies, 2 runs (18 atoms, 48 k-points, bands at 10 k-points, spin-polarised): 1.7 to 1.9 min each on 32 vCPUs (AMD EPYC).", "PBEsol+U single point, 6 runs (18 atoms, 12 k-points, spin-polarised): 15 to 27 s each on 4 vCPUs (AMD EPYC), summing to 2.2 min.", "PBEsol+U search for the lowest filling of the orbitals (18 atoms, 12 k-points, spin-polarised, light settings): 19 s on 4 vCPUs (AMD EPYC).", "Together these used 2.1 vCPU-hours."]}}